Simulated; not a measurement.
{"formula": "SrCaPd2Ga4", "space_group": "Amm2", "property": "Bader charges", "method": {"name": "r²SCAN, with Bader's analysis of the density", "program": "our DFT code", "known_error": "In our tests on over 100 crystals, our DFT code's and VASP's mean charges of an element differed by 0.01 e in the median, and by about 0.3 e at most, in perchlorates, where our DFT code's match a calculation with all the electrons."}, "notes": ["Sites are numbered by element in the order of the structure's list, and are given only where an element's atoms differ by 0.05 e or more.", "A Bader charge is not an oxidation state: in a salt it's usually smaller, and in an alloy it also counts how the atoms share the space.", "Our own script averages the atoms' charges, and gives any maximum of the density on a bond between two like atoms of a non-metal or metalloid to those atoms.", "Electrons between the atoms, as in an electride, count as an atom's unless the density has a maximum there."], "structure": {"cell": {"a": 7.235, "b": 4.248, "c": 10.699}, "sites": [["Sr", "2a", 0, 0, 0], ["Ca", "2b", 0.5, 0, 0.1183], ["Pd", "2a", 0, 0, 0.2762], ["Pd", "2b", 0.5, 0, 0.8421], ["Ga", "4c", 0.1964, 0, 0.7183], ["Ga", "4c", 0.312, 0, 0.3964]], "relaxed_in": "r²SCAN", "starting_structure": "a calculated one from the Open Quantum Materials Database"}, "values": {"mean_charges_e": {"Sr": 1.35, "Ca": 1.4, "Pd": -1.11, "Ga": -0.13}, "charges_of_unlike_sites_e": {"Pd1": -1.06, "Pd2": -1.16}, "mean_basin_volumes_Å3": {"Sr": 18.7, "Ca": 14.7, "Pd": 22.9, "Ga": 21.3}}, "ground_state": {"method": "r²SCAN", "program": "our DFT code", "energy_above_hull_meV_per_atom": 41, "magnetic_order": "none"}, "run_times": {"this_property": ["Our DFT code, r²SCAN single point with Bader charges (8 atoms, 540 k-points): 24 s on 4 vCPUs (AMD EPYC)."]}}